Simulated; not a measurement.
{"material": "KNbO₃/CaHfO₃ on SrTiO₃(001)", "family": "junctions of perovskite oxides", "design": {"substrate": "SrTiO3", "face": "001", "first": "KNbO3", "second": "CaHfO3"}, "junction": "KNbO₃/CaHfO₃ on SrTiO₃(001)", "structure": "perovskite", "substrate": "SrTiO₃", "face": "(001)", "method": {"program": "dft", "version": "0.2.0 for most permittivities and relaxations of superlattices", "settings": "PAW at 520 eV. Each layer is relaxed in r²SCAN as a strained bulk crystal. Its band edges are those of a dielectric-dependent hybrid, which is PBE0 with its share of exact exchange set once to the inverse of the layer's electronic permittivity in r²SCAN. r²SCAN adds the shifts from a finer k-mesh and from spin–orbit coupling. The potentials at the atoms of an r²SCAN superlattice line up the two layers, whose middles are held while the interfaces relax, and the barriers are the mean of its two interfaces'."}, "check_against_measurements": {"summary": "The barrier for holes was compared with five measured junctions (Schafranek et al., 2011; Treske et al., 2015; Baniecki et al., 2017; Kim et al., 2019; Hoffmann et al., 2026), which are too few for a verdict. Two of the five are photoemission values that their authors think 0.3 and 0.4 eV too small, and two more junctions were left out since laboratories disagree. Its mean error was 0.58 eV in a value, more than the measured values' mean size of 0.34 eV, and 0.43 eV in a change between two junctions, which beats predicting no change (0.73 eV) only through one of the five. Two barriers calculated as 1.1 eV were measured as 0.16 and 0.30 eV, and one calculated as −0.54 eV as 0.15 eV. HSE06, which hadn't been chosen beforehand, did better on the same five, with 0.37 eV in a value and 0.16 eV in a change. The barrier for electrons did worse than predicting no change, with a mean error of 1.2 eV on six junctions, whose values were derived from valence offsets and gaps, or from tunnelling fits that their authors call underestimates (Kim et al., 2017 and 2019; Cho et al., 2021). Alloys and the gaps are unchecked.", "properties": {"barrier for holes": {"bar": "missed, with too few cases, an error in a change of 0.43 eV, against a bar of 0.35 and 0.73 for predicting no change, and an error in a value of 0.58 eV, against a bar of 0.17", "least_change_taken_as_resolved": "0.75 eV"}}, "failed": {"barrier for electrons": "an error in a change of 0.83 eV, against a bar of 0.13 and 0.27 for predicting no change"}}, "warnings": "An alloy is one small ordered cell, the interfaces are undoped, and the atoms don't vibrate. Whether a layer could be grown, or would relax its strain, separate or take another structure, is untested. Each bulk layer keeps a centre of inversion, so a ferroelectric is calculated unpolarised. The superlattice's free planes can polarise. In five junctions with a titanate, barring their moves in the plane changed the r²SCAN line-up by up to 0.05 eV. Relaxed in the DFT code's r²SCAN, eleven alloys' lattice constants lay from 0.1% below to 0.8% above the interpolated ones, so an alloy's strains can be out by that much. Two B cations in equal amounts are in rock-salt order, whose gap may be far from a random alloy's. The layers share an AO plane at one interface and a BO₂ plane at the other, and the barriers are the mean of the two. Those planes leave no charge even where the cations' valences differ, so any electron gas is left out.", "definitions": "The barrier for electrons is the second layer's conduction edge less the first's, and that for holes is the first's valence edge less the second's. Of the four methods, the last is the result, and the only one that the check against measurements speaks of. The substrate only sets the lattice in the plane. Strain is positive under tension, against a lattice that in an alloy is interpolated linearly between calculated ones.", "barriers_from_the_first_layer_into_the_second_eV": {"r²SCAN": {"electrons": 3.131, "holes": -0.206}, "HSE06": {"electrons": 3.332, "holes": -0.161}, "dielectric-dependent hybrid": {"electrons": 3.511, "holes": 0.221}, "that hybrid with spin–orbit coupling": {"electrons": 3.525, "holes": 0.203}}, "calculated_alignment": "straddling (type I)", "layers": [{"material": "KNbO₃", "is_an_ordered_model_of_an_alloy": false, "strains_along_the_cell_vectors_in_the_plane_percent": [-2.26, -2.26], "principal_strains_in_the_plane_percent": [-2.26, -2.26], "strain_along_the_growth_percent": 0.91, "mean_bonds_A": {"Nb–O": 1.974}, "mean_B_O_B_angles_degrees": {"in the plane": 179.7, "across the plane": 179.9}, "electronic_permittivity_r2scan": 5.63, "share_of_exact_exchange": 0.178, "orbitals_of_the_edges_r2scan": {"valence": {"O 2p": 0.999}, "conduction": {"Nb 4d": 1.0}}, "gap_eV": {"r²SCAN": 2.002, "HSE06": 2.894, "dielectric-dependent hybrid": 3.028, "that hybrid with spin–orbit coupling": 2.983}, "structure_before_relaxing_A": {"symbols": ["O", "O", "O", "O", "O", "O", "O", "O", "O", "O", "O", "O", "Nb", "Nb", "Nb", "Nb", "K", "K", "K", "K"], "cell": [[5.524, 0.0, 0.0], [0.0, 5.524, 0.0], [0.0, 0.0, 8.102603]], "positions": [[1.2429, 1.5191, -0.202594], [4.0049, 1.2429, 0.202594], [1.5191, 4.2811, -0.202594], [4.2811, 4.0049, 0.202594], [0.276161, 0.0, 2.025651], [2.485839, 2.762, 2.025651], [1.2429, 1.5191, 4.253895], [4.0049, 1.2429, 3.848708], [1.5191, 4.2811, 4.253895], [4.2811, 4.0049, 3.848708], [-0.276161, 0.0, 6.076952], [3.038161, 2.762, 6.076952], [0.0, 0.0, 0.0], [2.762, 2.762, 0.0], [0.0, 0.0, 4.051302], [2.762, 2.762, 4.051302], [2.762, 0.0, 2.025651], [0.0, 2.762, 2.025651], [2.762, 0.0, 6.076952], [0.0, 2.762, 6.076952]]}, "structure_after_relaxing_A": {"symbols": ["O", "O", "O", "O", "O", "O", "O", "O", "O", "O", "O", "O", "Nb", "Nb", "Nb", "Nb", "K", "K", "K", "K"], "cell": [[5.524, 0.0, 0.0], [0.0, 5.524, 0.0], [0.0, 0.0, 8.064634]], "positions": [[1.378053, 1.383935, 8.0637], [4.140053, 1.378065, 0.000934], [1.383947, 4.145935, 8.0637], [4.145947, 4.140065, 0.000934], [0.001094, 0.00026, 2.016159], [2.760906, 2.76226, 2.016159], [1.378053, 1.383935, 4.033251], [4.140053, 1.378065, 4.031383], [1.383947, 4.145935, 4.033251], [4.145947, 4.140065, 4.031383], [5.522906, -0.00026, 6.048476], [2.763094, 2.76174, 6.048476], [0.0, -0.0, 0.0], [2.762, 2.762, 0.0], [0.0, -0.0, 4.032317], [2.762, 2.762, 4.032317], [2.762119, 2.6e-05, 2.016159], [-0.000119, 2.762026, 2.016159], [2.761881, -2.6e-05, 6.048476], [0.000119, 2.761974, 6.048476]]}}, {"material": "CaHfO₃", "is_an_ordered_model_of_an_alloy": false, "strains_along_the_cell_vectors_in_the_plane_percent": [-2.07, -2.07], "principal_strains_in_the_plane_percent": [-2.07, -2.07], "strain_along_the_growth_percent": 1.29, "mean_bonds_A": {"Hf–O": 2.067}, "mean_B_O_B_angles_degrees": {"in the plane": 144.8, "across the plane": 147.7}, "electronic_permittivity_r2scan": 4.1, "share_of_exact_exchange": 0.244, "orbitals_of_the_edges_r2scan": {"valence": {"O 2p": 0.979, "Hf 5p": 0.008, "Hf 4f": 0.01}, "conduction": {"O 2p": 0.039, "Hf 5d": 0.961}}, "gap_eV": {"r²SCAN": 4.928, "HSE06": 6.066, "dielectric-dependent hybrid": 6.76, "that hybrid with spin–orbit coupling": 6.712}, "structure_before_relaxing_A": {"symbols": ["O", "O", "O", "O", "O", "O", "O", "O", "O", "O", "O", "O", "Hf", "Hf", "Hf", "Hf", "Ca", "Ca", "Ca", "Ca"], "cell": [[5.524, 0.0, 0.0], [0.0, 5.524, 0.0], [0.0, 0.0, 8.077948]], "positions": [[1.2429, 1.5191, -0.201963], [4.0049, 1.2429, 0.201963], [1.5191, 4.2811, -0.201963], [4.2811, 4.0049, 0.201963], [0.27618, 0.0, 2.019487], [2.48582, 2.762, 2.019487], [1.2429, 1.5191, 4.240937], [4.0049, 1.2429, 3.837011], [1.5191, 4.2811, 4.240937], [4.2811, 4.0049, 3.837011], [-0.27618, 0.0, 6.058461], [3.03818, 2.762, 6.058461], [0.0, 0.0, 0.0], [2.762, 2.762, 0.0], [0.0, 0.0, 4.038974], [2.762, 2.762, 4.038974], [2.762, 0.0, 2.019487], [0.0, 2.762, 2.019487], [2.762, 0.0, 6.058461], [0.0, 2.762, 6.058461]]}, "structure_after_relaxing_A": {"symbols": ["O", "O", "O", "O", "O", "O", "O", "O", "O", "O", "O", "O", "Hf", "Hf", "Hf", "Hf", "Ca", "Ca", "Ca", "Ca"], "cell": [[5.524, 0.0, 0.0], [0.0, 5.524, 0.0], [0.0, 0.0, 8.079605]], "positions": [[1.069618, 1.689162, 7.64146], [3.831618, 1.072838, 0.438145], [1.692382, 4.451162, 7.64146], [4.454382, 3.834838, 0.438145], [0.550445, 0.196081, 2.019901], [2.211555, 2.958081, 2.019901], [1.069618, 1.689162, 4.477948], [3.831618, 1.072838, 3.601658], [1.692382, 4.451162, 4.477948], [4.454382, 3.834838, 3.601658], [4.973555, -0.196081, 6.059704], [3.312445, 2.565919, 6.059704], [-0.0, -0.0, -0.0], [2.762, 2.762, -0.0], [0.0, -0.0, 4.039803], [2.762, 2.762, 4.039803], [2.818303, -0.25566, 2.019901], [-0.056303, 2.50634, 2.019901], [2.705697, 0.25566, 6.059704], [0.056303, 3.01766, 6.059704]]}}], "superlattice": {"thicknesses_A": {"CaHfO₃": 22.2, "KNbO₃": 26.2}, "atoms_held": [1, 3, 6, 8, 11, 14, 17, 20, 23, 26, 29, 31, 34, 36, 39, 42, 45, 48, 51, 53, 56, 59, 63, 66, 70, 73, 76, 79, 82, 85, 89, 92, 95, 98, 102, 105, 108, 111, 115, 118], "structure_before_relaxing_A": {"symbols": ["O", "O", "O", "O", "O", "O", "O", "O", "O", "O", "O", "O", "O", "O", "O", "O", "O", "O", "O", "O", "O", "O", "O", "O", "O", "O", "O", "O", "O", "O", "O", "O", "O", "Hf", "Hf", "Hf", "Hf", "Hf", "Hf", "Hf", "Hf", "Hf", "Hf", "Hf", "Ca", "Ca", "Ca", "Ca", "Ca", "Ca", "Ca", "Ca", "Ca", "Ca", "Ca", "O", "O", "O", "O", "O", "O", "O", "O", "O", "O", "O", "O", "O", "O", "O", "O", "O", "O", "O", "O", "O", "O", "O", "O", "O", "O", "O", "O", "O", "O", "O", "O", "O", "O", "O", "O", "O", "O", "O", "Nb", "Nb", "Nb", "Nb", "Nb", "Nb", "Nb", "Nb", "Nb", "Nb", "Nb", "Nb", "Nb", "K", "K", "K", "K", "K", "K", "K", "K", "K", "K", "K", "K", "K"], "cell": [[5.524, 0.0, 0.0], [0.0, 5.524, 0.0], [0.0, 0.0, 48.428974]], "positions": [[1.069618, 1.689162, 47.990829], [1.069618, 1.689162, 7.64146], [1.069618, 1.689162, 15.721065], [3.831618, 1.072838, 8.51775], [3.831618, 1.072838, 16.597355], [1.692382, 4.451162, 47.990829], [1.692382, 4.451162, 7.64146], [1.692382, 4.451162, 15.721065], [4.454382, 3.834838, 8.51775], [4.454382, 3.834838, 16.597355], [0.550445, 0.196081, 2.019901], [0.550445, 0.196081, 10.099506], [0.550445, 0.196081, 18.179111], [2.211555, 2.958081, 2.019901], [2.211555, 2.958081, 10.099506], [2.211555, 2.958081, 18.179111], [1.069618, 1.689162, 4.477948], [1.069618, 1.689162, 12.557553], [1.069618, 1.689162, 20.637158], [3.831618, 1.072838, 3.601658], [3.831618, 1.072838, 11.681263], [3.831618, 1.072838, 19.760868], [1.692382, 4.451162, 4.477948], [1.692382, 4.451162, 12.557553], [1.692382, 4.451162, 20.637158], [4.454382, 3.834838, 3.601658], [4.454382, 3.834838, 11.681263], [4.454382, 3.834838, 19.760868], [4.973555, 5.327919, 6.059704], [4.973555, 5.327919, 14.139309], [3.312445, 2.565919, 6.059704], [3.312445, 2.565919, 14.139309], [3.312445, 2.565919, 22.218914], [0.0, 0.0, -0.0], [0.0, 0.0, 8.079605], [0.0, 0.0, 16.15921], [2.762, 2.762, 8.079605], [2.762, 2.762, 16.15921], [0.0, 0.0, 4.039803], [0.0, 0.0, 12.119408], [0.0, 0.0, 20.199013], [2.762, 2.762, 4.039803], [2.762, 2.762, 12.119408], [2.762, 2.762, 20.199013], [2.818303, 5.26834, 2.019901], [2.818303, 5.26834, 10.099506], [2.818303, 5.26834, 18.179111], [5.467697, 2.50634, 2.019901], [5.467697, 2.50634, 10.099506], [5.467697, 2.50634, 18.179111], [2.705697, 0.25566, 6.059704], [2.705697, 0.25566, 14.139309], [0.056303, 3.01766, 6.059704], [0.056303, 3.01766, 14.139309], [0.056303, 3.01766, 22.218914], [1.378053, 1.383935, 24.234138], [1.378053, 1.383935, 32.298772], [1.378053, 1.383935, 40.363406], [4.140053, 1.378065, 24.236006], [4.140053, 1.378065, 32.30064], [4.140053, 1.378065, 40.365274], [4.140053, 1.378065, 0.000934], [1.383947, 4.145935, 24.234138], [1.383947, 4.145935, 32.298772], [1.383947, 4.145935, 40.363406], [4.145947, 4.140065, 24.236006], [4.145947, 4.140065, 32.30064], [4.145947, 4.140065, 40.365274], [4.145947, 4.140065, 0.000934], [0.001094, 0.00026, 26.251231], [0.001094, 0.00026, 34.315865], [0.001094, 0.00026, 42.380499], [2.760906, 2.76226, 26.251231], [2.760906, 2.76226, 34.315865], [2.760906, 2.76226, 42.380499], [1.378053, 1.383935, 28.268323], [1.378053, 1.383935, 36.332957], [1.378053, 1.383935, 44.397591], [4.140053, 1.378065, 28.266455], [4.140053, 1.378065, 36.331089], [4.140053, 1.378065, 44.395723], [1.383947, 4.145935, 28.268323], [1.383947, 4.145935, 36.332957], [1.383947, 4.145935, 44.397591], [4.145947, 4.140065, 28.266455], [4.145947, 4.140065, 36.331089], [4.145947, 4.140065, 44.395723], [5.522906, 5.52374, 22.218914], [5.522906, 5.52374, 30.283548], [5.522906, 5.52374, 38.348182], [5.522906, 5.52374, 46.412816], [2.763094, 2.76174, 30.283548], [2.763094, 2.76174, 38.348182], [2.763094, 2.76174, 46.412816], [0.0, 0.0, 24.235072], [0.0, 0.0, 32.299706], [0.0, 0.0, 40.36434], [2.762, 2.762, 24.235072], [2.762, 2.762, 32.299706], [2.762, 2.762, 40.36434], [2.762, 2.762, -0.0], [0.0, 0.0, 28.267389], [0.0, 0.0, 36.332023], [0.0, 0.0, 44.396657], [2.762, 2.762, 28.267389], [2.762, 2.762, 36.332023], [2.762, 2.762, 44.396657], [2.762119, 2.6e-05, 26.251231], [2.762119, 2.6e-05, 34.315865], [2.762119, 2.6e-05, 42.380499], [5.523881, 2.762026, 26.251231], [5.523881, 2.762026, 34.315865], [5.523881, 2.762026, 42.380499], [2.761881, 5.523974, 22.218914], [2.761881, 5.523974, 30.283548], [2.761881, 5.523974, 38.348182], [2.761881, 5.523974, 46.412816], [0.000119, 2.761974, 30.283548], [0.000119, 2.761974, 38.348182], [0.000119, 2.761974, 46.412816]]}, "structure_after_relaxing_A": {"symbols": ["O", "O", "O", "O", "O", "O", "O", "O", "O", "O", "O", "O", "O", "O", "O", "O", "O", "O", "O", "O", "O", "O", "O", "O", "O", "O", "O", "O", "O", "O", "O", "O", "O", "Hf", "Hf", "Hf", "Hf", "Hf", "Hf", "Hf", "Hf", "Hf", "Hf", "Hf", "Ca", "Ca", "Ca", "Ca", "Ca", "Ca", "Ca", "Ca", "Ca", "Ca", "Ca", "O", "O", "O", "O", "O", "O", "O", "O", "O", "O", "O", "O", "O", "O", "O", "O", "O", "O", "O", "O", "O", "O", "O", "O", "O", "O", "O", "O", "O", "O", "O", "O", "O", "O", "O", "O", "O", "O", "O", "Nb", "Nb", "Nb", "Nb", "Nb", "Nb", "Nb", "Nb", "Nb", "Nb", "Nb", "Nb", "Nb", "K", "K", "K", "K", "K", "K", "K", "K", "K", "K", "K", "K", "K"], "cell": [[5.524, 0.0, 0.0], [0.0, 5.524, 0.0], [0.0, 0.0, 48.428974]], "positions": [[1.115944, 1.722163, 48.367853], [1.069618, 1.689162, 7.64146], [1.065875, 1.684618, 15.699886], [3.831618, 1.072838, 8.51775], [3.79679, 1.051622, 16.559512], [1.719159, 4.434877, 48.372068], [1.692382, 4.451162, 7.64146], [1.675449, 4.447086, 15.729482], [4.454382, 3.834838, 8.51775], [4.446471, 3.836166, 16.625508], [0.465606, 0.166686, 2.059872], [0.550445, 0.196081, 10.099506], [0.5082, 0.23929, 18.162054], [2.304579, 2.911186, 2.032528], [2.211555, 2.958081, 10.099506], [2.231312, 2.902636, 18.160476], [1.06868, 1.675816, 4.478452], [1.069618, 1.689162, 12.557553], [0.959613, 1.790851, 20.610747], [3.787026, 1.020409, 3.644698], [3.831618, 1.072838, 11.681263], [3.846514, 1.116011, 19.733916], [1.685662, 4.435537, 4.469037], [1.692382, 4.451162, 12.557553], [1.701771, 4.485928, 20.307573], [4.490434, 3.7867, 3.645747], [4.454382, 3.834838, 11.681263], [4.437718, 3.84893, 19.951583], [4.961881, 5.319298, 6.076262], [4.973555, 5.327919, 14.139309], [3.317223, 2.558028, 6.069432], [3.312445, 2.565919, 14.139309], [3.089376, 2.7713, 22.301119], [0.016208, -0.024205, 0.060141], [0.0, 0.0, 8.079605], [-0.020499, 0.014408, 16.146167], [2.762, 2.762, 8.079605], [2.758309, 2.759762, 16.146347], [-0.025372, -0.004443, 4.076362], [0.0, 0.0, 12.119408], [0.026094, 0.024923, 20.154231], [2.777999, 2.753508, 4.059182], [2.762, 2.762, 12.119408], [2.697578, 2.741833, 20.165737], [2.771457, 5.283391, 2.000219], [2.818303, 5.26834, 10.099506], [2.775458, 5.272658, 18.18579], [5.501349, 2.535566, 2.004564], [5.467697, 2.50634, 10.099506], [5.442125, 2.552518, 18.244021], [2.696151, 0.252903, 6.054166], [2.705697, 0.25566, 14.139309], [0.059231, 3.013471, 6.058371], [0.056303, 3.01766, 14.139309], [-0.052089, 2.99274, 22.24219], [1.201768, 1.565859, 24.040115], [1.378053, 1.383935, 32.298772], [1.375748, 1.419996, 40.35597], [3.984879, 1.212719, 24.342068], [4.140053, 1.378065, 32.30064], [4.156604, 1.422137, 40.369333], [3.88131, 1.20978, 0.389039], [1.500981, 4.241266, 24.174555], [1.383947, 4.145935, 32.298772], [1.407539, 4.176704, 40.354453], [4.329941, 3.964099, 24.346507], [4.145947, 4.140065, 32.30064], [4.130875, 4.169845, 40.369048], [4.344582, 3.900747, 0.406424], [0.081248, 0.02242, 26.264778], [0.001094, 0.00026, 34.315865], [0.02253, 0.011399, 42.352352], [2.721318, 2.744296, 26.266934], [2.760906, 2.76226, 34.315865], [2.742864, 2.776334, 42.395601], [1.391614, 1.396668, 28.309114], [1.378053, 1.383935, 36.332957], [1.404799, 1.373805, 44.422726], [4.179773, 1.414883, 28.268612], [4.140053, 1.378065, 36.331089], [4.143921, 1.388183, 44.350685], [1.404021, 4.1626, 28.300116], [1.383947, 4.145935, 36.332957], [1.375396, 4.135145, 44.425293], [4.140127, 4.174414, 28.249461], [4.145947, 4.140065, 36.331089], [4.154433, 4.144109, 44.353087], [5.359181, 5.368348, 22.314352], [5.520718, 5.52359, 30.288821], [5.522906, 5.52374, 38.348182], [5.439135, 5.533256, 46.375451], [2.780387, 2.767418, 30.291181], [2.763094, 2.76174, 38.348182], [2.874003, 2.764967, 46.460834], [-0.017697, 0.092392, 24.2408], [0.0, 0.0, 32.299706], [-0.004796, -0.035217, 40.401385], [2.796497, 2.84313, 24.238069], [2.762, 2.762, 32.299706], [2.754778, 2.729315, 40.318328], [2.708643, 2.752642, -0.011359], [0.009315, -0.045581, 28.278528], [0.0, 0.0, 36.332023], [-0.005261, 0.062436, 44.453436], [2.765483, 2.712952, 28.275772], [2.762, 2.762, 36.332023], [2.767208, 2.823222, 44.332339], [2.773054, -0.014266, 26.303019], [2.762119, 2.6e-05, 34.315865], [2.762728, 0.01719, 42.372536], [5.545379, 2.76323, 26.302636], [5.523881, 2.762026, 34.315865], [5.524656, 2.773461, 42.372345], [2.739559, 5.629134, 22.239518], [2.767964, 5.515043, 30.294851], [2.761881, 5.523974, 38.348182], [2.762629, 5.575021, 46.361756], [0.005426, 2.753826, 30.294742], [0.000119, 2.761974, 38.348182], [0.001062, 2.814773, 46.361484]]}}, "run_times": ["r²SCAN relaxation of a strained layer in the DFT code, 4 runs (20 atoms): 18 to 51 s each on 16 vCPUs (AMD EPYC, Intel Xeon).", "r²SCAN bands and permittivity of a strained layer in the DFT code, 2 runs (20 atoms): 65 to 104 s each on 16 vCPUs (AMD EPYC, Intel Xeon).", "r²SCAN, HSE06, dielectric-dependent hybrid and spin–orbit levels of a strained layer in the DFT code, 2 runs (20 atoms): 104 to 189 s each on 16 vCPUs (AMD EPYC).", "r²SCAN relaxation of the superlattice (120 atoms): 300 s on 16 vCPUs (AMD EPYC)."]}